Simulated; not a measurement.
{"formula": "CsBa2Ta3O10", "space_group": "P4/mmm", "property": "point defect", "of": {"defect": "F on O's site", "site": ["O", "2h", 0.5, 0.5, 0.1001]}, "method": {"name": "r²SCAN supercell at one k-point, searched from several starting structures in PBEsol, corrected for its size, and set against HSE06's band edges", "program": "VASP 6.6.1, with our DFT code for the band edges and the permittivity, and pydefect 0.10.1 for the correction"}, "notes": ["F₂ and O₂ are taken as no richer than at 1000 K and 1 bar, and all else is at 0 K.", "Only the nearest neighbours are listed, so longer bonds may be left out. In such a compound of Ta, HSE06's gap may be too wide as well as too narrow, and the levels' depths err with it. The edges' error also passes into the formation energies of charged states, and of those with a shallow or localised carrier.", "The remaining notes are on the crystal's structure and ground state.", "The gap in r²SCAN is typically 20 to 30% too narrow, by our tests."], "caution": "Some of these results are doubtful; see the notes after them.", "structure": {"cell": {"a": 3.963, "c": 15.901}, "sites": [["Cs", "1a", 0, 0, 0], ["Ba", "2g", 0, 0, 0.3566], ["Ta", "1d", 0.5, 0.5, 0.5], ["Ta", "2h", 0.5, 0.5, 0.2109], ["O", "2e", 0, 0.5, 0.5], ["O", "2h", 0.5, 0.5, 0.1001], ["O", "2h", 0.5, 0.5, 0.376], ["O", "4i", 0, 0.5, 0.2357]], "relaxed_in": "r²SCAN", "starting_structure": "a calculated one, made by putting other elements into a structure from the Materials Project or the Crystallography Open Database and relaxing it with the learned potential PET-OMat"}, "values": {"host_band_gap_eV": 3.38, "stable_charges": [1, 0], "transition_levels": [{"charges": "+1/0", "above_valence_band_eV": 3.37, "below_conduction_band_eV": 0.01, "kind": "shallow donor"}], "formation_energy_with_fermi_level_at_valence_band_top_eV": {"+1": -3.5, "0": -0.12}, "formation_energy_with_fermi_level_in_mid_gap_eV": -1.81, "growth_for_these_energies": {"favours_the_defect": "most", "chemical_potentials_from_elements_at_0_K_eV": {"F": -5.12, "O": -4.55}, "in_equilibrium_with": ["elemental Ta", "solid Cs₃Ta₅O₁₄ from the Materials Project", "solid BaF₂ from the Materials Project", "solid Ba₃Ta₅O₁₅ from the Materials Project"]}}, "ground_state": {"method": "r²SCAN", "program": "our DFT code", "energy_above_hull_meV_per_atom": 0, "magnetic_order": "none"}, "notes_on_the_results": {"notes": ["Its formation energy is below zero at every Fermi level, so either the crystal takes up this defect in bulk, or a competing phase that would limit it isn't listed.", "Charges from +1 to −1 were calculated, in a supercell of 128 atoms whose images lie 11.2 Å apart. There, at one mean-value k-point, away from Γ, VASP relaxed eleven defect structures with PBEsol, and then, with r²SCAN, the best at each charge that the defect held. A relaxation stops, often at its first step in the second functional, once it is predicted to gain under 4 meV more in the first or 8 meV in the second, and that gain is counted. One that runs out of steps may have up to 50 meV left. The size correction (after Kumagai and Oba) uses a static permittivity of 15 to 35 by axis. Of three sites it is on the one that is lowest at a charge of +1, by 0.16 and 1.07 eV in PBEsol. Its other charges were started only there, and on another site its levels may differ. Of the four sites that O has, only three were calculated.", "Aligned by the mean electrostatic potential, HSE06's valence-band top lies 0.73 eV below r²SCAN's, and its conduction-band bottom 0.22 eV above r²SCAN's, whose gap is 2.43 eV with the supercell's settings. These values leave out spin–orbit coupling, which hardly changes the ground state's gap. Unless it is said below, a deep level stays put while those edges move, so its depth changes by that edge's shift.", "The level (+1/0) is shallow: no deeper state of its electron was found by a search that began in PBEsol, and a hydrogen-like model with a calculated band mass of 0.44 free-electron masses binds it by under 0.01 eV.", "At a charge of +1, it has 1 Ta at 1.96 Å, where O had 1 Ta at 1.76 Å.", "At a charge of −1 the extra electrons spread widely from each of the search's usual starting structures that settled in PBEsol, whose conduction band lies too low. So three distorted starting structures were relaxed again at a k-point where that band lies 1.02 eV higher. None gave a settled structure with those electrons localised in the gap. A DX centre isn't ruled out."], "on_the_method": {"known_error": "Twenty donors' levels were 0.15 eV from measured ones on average, but the seven deeper than 0.1 eV were 0.4 off and the worst 1.4; formation energies were 0.5 eV off for Schottky and Frenkel pairs, nearly all in halides, and a like calculation of neutral oxygen vacancies was 0.8 eV off."}}, "run_times": {"this_property": ["Our DFT code, HSE06 single point with band energies (16 atoms, 36 k-points, bands at 3 k-points): 77 s on 16 vCPUs (Intel Xeon).", "Our DFT code, r²SCAN single point with band energies (16 atoms, 98 k-points, bands at 4 k-points): 19 s on 4 vCPUs (Intel Xeon).", "Our DFT code, r²SCAN DFPT Γ-point phonons, permittivity and Born charges with their ground state (16 atoms, 64 k-points, further k-points of its own for the field's response): 50 s on 16 vCPUs (Intel Xeon).", "pydefect, finite-size charge corrections, 11 runs: 2 to 3 s each on 4 vCPUs (Intel Xeon), summing to 28 s.", "Its runs, timed or not, include those on the perfect crystal, and any on an element, but not those behind its hull of competing phases."]}}